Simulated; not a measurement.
{"material": "amorphous Sb₇Te₇₉S₁₄", "nominal_atomic_percent": {"S": 14.0, "Sb": 7.0, "Te": 79.0}, "how_its_cells_were_made": "A learned potential (a NEP) cooled 6 melts of about 100 atoms (starting temperature 1200 K) at 0.7 to 2.1 K/ps, under 0.3 GPa, and another, PET-MAD, annealed them. VASP, in r²SCAN+rVV10 without spin, then relaxed each glass's atoms and volume at 0 K. The melts were cooled under a load, which was chosen to bring six trial glasses near their measured densities. So fast a quench leaves more disorder than a real glass has, and the composition may really crystallise or unmix.", "cell": "Number 3 of 6. One cell's values scatter about the glass's.", "atoms_in_the_cell": {"S": 14, "Sb": 6, "Te": 78}, "structure": {"method": "A learned potential's quench, last relaxed in r²SCAN+rVV10 by our DFT code.", "cubic_cell_side_angstrom": 14.975, "positions_angstrom": {"S": [[8.14, 3.2, 8.11], [0.54, 0.68, 9.53], [10.03, 5.43, 5.45], [2.75, 0.75, 6.69], [12.63, 4.04, 12.57], [14.17, 1.4, 6.21], [13.7, 3.69, 8.99], [0.3, 4.81, 6.0], [7.09, 10.52, 5.22], [7.63, 7.46, 0.29], [9.01, 6.46, 8.9], [8.38, 4.34, 13.99], [12.41, 6.85, 7.66], [5.9, 6.53, 12.07]], "Sb": [[8.26, 6.56, 12.98], [7.44, 5.17, 1.18], [0.78, 2.51, 7.83], [7.67, 5.12, 5.98], [10.77, 4.98, 7.8], [14.59, 6.02, 8.47]], "Te": [[10.4, 7.1, 2.12], [8.66, 10.05, 11.67], [0.44, 9.58, 13.6], [14.81, 0.01, 13.29], [6.41, 4.9, 10.38], [7.06, 10.13, 8.02], [3.99, 0.29, 13.79], [12.54, 13.18, 2.61], [9.46, 8.84, 8.5], [4.72, 9.44, 13.64], [4.92, 9.01, 1.38], [1.94, 0.51, 1.01], [9.81, 13.17, 10.04], [2.65, 7.82, 12.79], [1.83, 11.6, 14.95], [10.83, 11.75, 6.64], [8.11, 12.63, 4.76], [11.24, 7.88, 14.08], [14.14, 2.21, 11.16], [5.62, 0.06, 2.43], [3.21, 7.91, 9.44], [2.53, 10.26, 2.29], [4.87, 1.7, 7.4], [7.31, 14.07, 9.99], [12.21, 9.84, 4.57], [4.67, 4.08, 4.02], [14.78, 9.29, 6.78], [7.84, 14.92, 13.67], [7.24, 2.86, 4.3], [4.73, 4.38, 0.42], [12.84, 7.15, 3.53], [5.68, 2.61, 11.65], [2.22, 13.67, 12.21], [7.59, 1.54, 1.12], [9.95, 13.03, 14.1], [9.45, 2.19, 10.92], [13.21, 2.07, 0.42], [2.75, 13.36, 3.47], [13.59, 3.4, 4.93], [11.98, 14.21, 6.28], [4.28, 7.88, 6.92], [5.75, 12.83, 14.06], [4.19, 4.37, 6.82], [11.84, 7.8, 11.26], [14.42, 0.73, 2.49], [6.79, 12.59, 2.2], [14.21, 13.38, 8.56], [0.85, 4.16, 0.4], [11.11, 0.64, 8.84], [3.04, 12.0, 5.95], [2.61, 4.73, 9.65], [13.06, 13.08, 12.12], [10.89, 4.92, 11.19], [3.05, 11.1, 9.46], [9.14, 1.34, 7.0], [0.39, 11.73, 10.65], [14.42, 8.16, 1.36], [3.81, 13.92, 9.51], [8.11, 10.86, 14.33], [10.74, 2.17, 3.74], [10.72, 10.89, 2.51], [12.89, 10.78, 8.41], [11.67, 4.03, 1.79], [5.83, 13.4, 7.63], [6.05, 10.43, 10.74], [6.53, 6.94, 3.86], [2.89, 2.99, 11.71], [10.33, 14.88, 2.08], [8.69, 8.76, 3.95], [0.41, 11.45, 5.18], [2.26, 7.92, 4.98], [10.48, 1.3, 13.32], [2.72, 6.22, 0.99], [2.36, 1.12, 4.22], [1.69, 5.49, 3.6], [13.63, 6.07, 14.67], [12.35, 10.96, 13.73], [14.54, 7.37, 11.1]]}}, "density": {"method": "The volume that VASP's r²SCAN+rVV10 gave after the learned potential's quench.", "known_error": "It was about 4% under the measured density in 32 chalcogenide glasses and films.", "g_per_cm3": 5.5}, "thermal_conductivity": {"method": "Calculated by the harmonic theory of Allen and Feldman, in r²SCAN+rVV10 without spin, by our plane-wave PAW DFT code. That relaxed the cell's atoms again at its volume, to 0.003 eV/Å, and found its force constants by perturbation theory, at 300 eV and Γ. They were interpolated to 4×4×4 wavevectors. The long-ranged forces of the Born charges are left out in this cell, where the filled and empty levels at that k-point, which may be a defect's, lie within 0.5 eV, and the levels there are smeared by 0.05 eV. A mode's diffusivity sums its couplings to the others by the heat flux, and we gave that sum's delta function a Gaussian's standard deviation of 0.28 meV, which is four spacings of the lower half of the modes. The modes have Bose–Einstein statistics, and the structure is frozen at every temperature. Anharmonicity, the long free paths of sound waves, any electrons' heat and a film's interfaces are left out.", "known_error": "It usually reads low, and it failed its check on changes. For about 35 chalcogenide glasses and films at room temperature, it gave a median of about 0.75 of the measured value, and 0.6 to 1.15 for eight in ten. Most bulk selenides read about 0.7, as did Ge₂Sb₂Te₅, the best-measured film, while one laboratory's films and two Te-rich glasses mostly read high. It followed the changes among bulk Ge–Ga–Se glasses, but among like tellurides it did worse than assuming none. Other temperatures are unchecked, and many such glasses soften or crystallise below 600 K.", "at_300_k_w_per_m_k": 0.154, "along_x_y_and_z_at_300_k_w_per_m_k": [0.146, 0.152, 0.164], "by_temperature_w_per_m_k": {"100 K": 0.145, "150 K": 0.151, "200 K": 0.152, "250 K": 0.153, "300 K": 0.154, "400 K": 0.154, "500 K": 0.155, "600 K": 0.155}}, "notes_on_the_results": {"remarks": ["2 of the 6 melts showed Bragg peaks at first, and ended amorphous only when cooled again, faster."]}, "run_times": ["r²SCAN+rVV10 relaxation, perturbation theory and Allen–Feldman sums in our DFT code (98 atoms): 1,053 s on 16 vCPUs (AMD EPYC)."]}